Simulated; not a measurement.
{"formula": "Mg2Ir2Zn", "space_group": "P4/mbm", "property": "Bader charges", "method": {"name": "r²SCAN, with Bader's analysis of the density", "program": "our DFT code", "known_error": "In our tests on over 100 crystals, our DFT code's and VASP's mean charges of an element differed by 0.01 e in the median, and by about 0.3 e at most, in perchlorates, where our DFT code's match a calculation with all the electrons."}, "notes": ["A Bader charge is not an oxidation state: in a salt it's usually smaller, and in an alloy it also counts how the atoms share the space.", "Our own script averages the atoms' charges, and gives any maximum of the density on a bond between two like atoms of a non-metal or metalloid to those atoms.", "Electrons between the atoms, as in an electride, count as an atom's unless the density has a maximum there.", "The values leave out spin–orbit coupling."], "caution": "The crystal's structure or ground state is in some doubt; see the notes after the results.", "structure": {"cell": {"a": 6.391, "c": 4.05}, "sites": [["Mg", "4g", 0.1662, 0.6662, 0], ["Ir", "4h", 0.3624, 0.8624, 0.5], ["Zn", "2b", 0, 0, 0.5]], "relaxed_in": "r²SCAN", "starting_structure": "a calculated one from the Alexandria database"}, "values": {"mean_charges_e": {"Mg": 1.6, "Ir": -1.68, "Zn": 0.17}, "mean_basin_volumes_Å3": {"Mg": 5.8, "Ir": 27.9, "Zn": 15.2}}, "ground_state": {"method": "r²SCAN", "program": "our DFT code", "energy_above_hull_meV_per_atom": 56, "magnetic_order": "ferromagnetic", "kind_of_order_is_decided_in_this_method": false}, "notes_on_the_results": {"notes": ["The remaining notes are on the crystal's structure and ground state.", "The magnetic order is undecided, since the lowest states are too close to rank with confidence. DFT often gives a metal weak moments that the real one lacks, so this one's may not be real."]}, "run_times": {"this_property": ["Our DFT code, r²SCAN single point with Bader charges (10 atoms, 512 k-points, spin-polarised): 80 s on 4 vCPUs (AMD EPYC)."]}}